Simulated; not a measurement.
{"material": "Li(110) on N-ended Ta₂N(−12−11) (ε-Fe₂N structure)", "family": "metal films on conducting carbides and nitrides", "design": {"metal": "Li(110)", "substrate": "Ta2N(-12-11):N"}, "interface": "Li(110) on N-ended Ta₂N(−12−11) (ε-Fe₂N structure)", "metal_structure": "bcc", "model": "A clean film on a clean face, at 0 K. It is strained to a common cell with at least six of its atoms to a layer, and never to a smaller one or a multiple of that, even where the two lattices match, so it usually meets the face at many different sites. The work of adhesion is the work to part them, or twice the metal's surface energy if that is less. The contact angle follows from it by the Young–Dupré equation.", "method": "r²SCAN+rVV10 with PAW at 450 eV, in the DFT code. The learned potential PET-MAD searched for the face's reconstruction and the film's placing, and DFT relaxed the lowest that it found, with the ceramic's lower half held and the film's outer layers rigid. There is no dipole correction. Each material's crystal and surface energy, and an insulator's band edges, were calculated once beforehand, and aren't among this design's timed runs.", "check_against_measurements": {"summary": "The work of adhesion was compared with published wetting, mostly read at second hand (Samsonov 1980, Xiao 1996, Nicholas 1998, Frage 2002, and others). Nearly all is of liquid drops, whose works were divided by 0.78, the median ratio of the liquids' measured tensions to the calculated surface energies. Only six pairs on these crystals were scored, too few for a verdict. Changes between Ag, Cu, Co and Ni on TiN were 0.89 J/m² off, against 1.68 for predicting none. The one change of substrate was 2.7 J/m² off, against a single doubtful angle for Co on ZrN, so the least change is supported only for a change of metal. On TiN and TiC, Ag, Cu, Co and Sn came out 0.5 to 1.2 J/m² too high. Pairs that reacted in the laboratory or were disputed were left out, though some are allowed here, such as Co on TiC. The angle was not scored, and the height is unchecked. Those six are all on the rock salt structure. Two that were found later, Cu on Mo₂C and Ag on Ti₂SnC, were missed by 0.1 and 0.2 J/m². The second was calculated to wet fully, so its value is just twice silver's surface energy. The other structures are unchecked, as are films of Sb, Bi and compounds.", "properties": {"work of adhesion": {"bar": "missed, with an error in a change of 1.30 J/m² where at most 0.45 was allowed, on 4 independent changes where 8 were needed", "least_change_taken_as_resolved": "1.5 J/m²"}}}, "warnings": ["This face's ending names its highest atoms, or an ionic crystal's highest cation, which needn't make up its whole outer plane."], "work_of_adhesion_J_per_m2": 1.1, "work_to_part_J_per_m2": 2.34, "work_to_part_before_sides_relax_J_per_m2": 2.54, "work_to_part_by_PET_MAD_J_per_m2": 2.29, "contact_angle_degrees": 0, "metal_surface_energy_J_per_m2": 0.55, "ceramic_surface_energy_mean_of_both_faces_J_per_m2": 2.78, "first_layer_above_highest_ceramic_atom_angstrom": 1.12, "first_layer_to_nearest_ceramic_atom": {"Li–Ta": {"least_angstrom": 2.84, "mean_angstrom": 2.93}, "Li–N": {"least_angstrom": 2.0, "mean_angstrom": 2.26}}, "in_the_top_angstrom_of_a_cell_of_the_bare_face": "3 N and 2 Ta", "area_angstrom2": 51.1, "film_principal_strains": [0.0467, -0.0474], "angle_as_laid_between_film_shortest_in_plane_bond_and_face_shortest_repeat_degrees": 24.0, "k_mesh": [4, 4, 1], "crystals": ["Ta₂N is indexed in P-31m, with a = 5.279 Å, c = 4.921 Å, as DFT relaxed it. It started from the Materials Project's entry mp-1079438, which PET-MAD relaxed first."], "structure_relaxed_by_PET_MAD": {"cell_angstrom": [[1.424, 7.075, 0.0], [-7.217, 0.0, 0.0], [0.0, 0.0, 27.647]], "elements": ["Ta", "Ta", "Ta", "N", "N", "Ta", "Ta", "Ta", "N", "Ta", "Ta", "Ta", "N", "N", "Ta", "Ta", "Ta", "N", "Ta", "Ta", "Ta", "N", "N", "Ta", "Ta", "Ta", "N", "Ta", "Ta", "Ta", "N", "N", "Ta", "Ta", "Ta", "N", "Li", "Li", "Li", "Li", "Li", "Li", "Li", "Li", "Li", "Li", "Li", "Li", "Li", "Li", "Li", "Li", "Li", "Li", "Li", "Li", "Li", "Li", "Li", "Li"], "positions_angstrom": [[-5.259, 1.602, 5.676], [0.049, 3.865, 5.649], [-1.993, 6.359, 5.649], [-0.21, 1.796, 5.5], [-4.072, 6.513, 5.501], [-4.311, 4.387, 5.88], [-2.342, 1.981, 5.88], [1.061, 6.776, 5.95], [-0.458, 5.533, 6.813], [-1.964, 4.3, 7.81], [-0.057, 1.908, 7.843], [-3.933, 6.642, 7.844], [-4.104, 4.486, 7.971], [-2.204, 2.166, 7.97], [-2.381, 0.018, 8.198], [-6.243, 4.736, 8.197], [-4.323, 2.368, 8.208], [-5.792, 1.166, 9.18], [1.382, 7.041, 10.195], [-3.912, 4.664, 10.137], [-1.996, 2.323, 10.137], [-2.185, 0.186, 10.367], [-6.046, 4.899, 10.365], [-6.254, 2.769, 10.522], [-4.312, 0.401, 10.523], [-0.966, 5.122, 10.577], [-2.47, 3.892, 11.51], [-3.997, 2.647, 12.391], [-2.019, 0.35, 12.515], [-5.864, 5.032, 12.513], [-6.083, 2.88, 12.725], [-4.17, 0.55, 12.725], [-2.982, 5.526, 12.777], [-0.969, 3.058, 12.774], [-6.311, 0.741, 12.862], [0.852, 6.601, 13.757], [-5.887, 3.055, 14.706], [-4.982, 5.909, 15.042], [-3.983, 0.738, 14.703], [-2.844, 3.526, 14.999], [-7.77, 5.48, 14.643], [-8.162, 0.979, 15.063], [-7.824, 3.457, 16.962], [-6.583, 6.124, 17.492], [-5.912, 1.132, 17.143], [-4.633, 3.814, 17.368], [-2.573, 5.859, 16.965], [-2.706, 1.45, 17.388], [-6.307, 3.711, 19.69], [-4.629, 6.069, 19.69], [-4.376, 1.353, 19.69], [-2.699, 3.711, 19.69], [-8.238, 6.069, 19.69], [-7.985, 1.353, 19.69], [-8.111, 3.711, 22.147], [-6.434, 6.069, 22.147], [-6.18, 1.353, 22.147], [-4.503, 3.711, 22.147], [-2.825, 6.069, 22.147], [-2.572, 1.353, 22.147]]}, "structure_relaxed_by_DFT": {"cell_angstrom": [[1.424, 7.075, 0.0], [-7.217, 0.0, 0.0], [0.0, 0.0, 27.647]], "elements": ["Ta", "Ta", "Ta", "N", "N", "Ta", "Ta", "Ta", "N", "Ta", "Ta", "Ta", "N", "N", "Ta", "Ta", "Ta", "N", "Ta", "Ta", "Ta", "N", "N", "Ta", "Ta", "Ta", "N", "Ta", "Ta", "Ta", "N", "N", "Ta", "Ta", "Ta", "N", "Li", "Li", "Li", "Li", "Li", "Li", "Li", "Li", "Li", "Li", "Li", "Li", "Li", "Li", "Li", "Li", "Li", "Li", "Li", "Li", "Li", "Li", "Li", "Li"], "positions_angstrom": [[-5.259, 1.602, 5.676], [0.049, 3.865, 5.649], [-1.993, 6.359, 5.649], [-0.21, 1.796, 5.5], [-4.072, 6.513, 5.501], [-4.311, 4.387, 5.88], [-2.342, 1.981, 5.88], [1.061, 6.776, 5.95], [-0.458, 5.533, 6.813], [-1.964, 4.3, 7.81], [-0.057, 1.908, 7.843], [-3.933, 6.642, 7.844], [-4.104, 4.486, 7.971], [-2.204, 2.166, 7.97], [-2.381, 0.018, 8.198], [-6.243, 4.736, 8.197], [-4.323, 2.368, 8.208], [-5.792, 1.166, 9.18], [1.38, 7.038, 10.177], [-3.902, 4.668, 10.133], [-1.987, 2.326, 10.133], [-2.169, 0.176, 10.361], [-6.047, 4.912, 10.358], [-6.229, 2.769, 10.508], [-4.307, 0.419, 10.509], [-0.962, 5.12, 10.537], [-2.461, 3.892, 11.51], [-3.967, 2.663, 12.423], [-2.001, 0.339, 12.494], [-5.856, 5.044, 12.489], [-6.048, 2.906, 12.726], [-4.135, 0.572, 12.724], [-2.966, 5.553, 12.721], [-0.933, 3.059, 12.719], [-6.294, 0.75, 12.826], [0.849, 6.593, 13.746], [-5.891, 3.041, 14.722], [-4.95, 5.95, 15.028], [-3.982, 0.723, 14.724], [-2.772, 3.592, 14.993], [-7.769, 5.467, 14.659], [-8.12, 1.0, 15.044], [-7.819, 3.473, 17.085], [-6.567, 6.122, 17.475], [-5.922, 1.147, 17.14], [-4.61, 3.809, 17.341], [-2.581, 5.895, 17.102], [-2.682, 1.456, 17.362], [-6.308, 3.713, 19.668], [-4.63, 6.071, 19.668], [-4.377, 1.354, 19.668], [-2.699, 3.713, 19.668], [-8.238, 6.071, 19.668], [-7.985, 1.354, 19.668], [-8.112, 3.713, 22.124], [-6.434, 6.071, 22.124], [-6.181, 1.354, 22.124], [-4.504, 3.713, 22.124], [-2.826, 6.071, 22.124], [-2.573, 1.354, 22.124]]}, "work_of_adhesion_is_capped": "The calculated work to part is larger than the metal's own work of cohesion, so the work of adhesion is the latter. The work to part is the interface's, and a margin of under about 0.1 J/m² doesn't settle which would break first.", "run_times": ["search of a film's placings with PET-MAD (60 atoms): 60 s on 16 vCPUs (AMD EPYC).", "r²SCAN+rVV10 relaxation of a slab, 5 runs (24 to 60 atoms): 30 to 157 s each on 16 vCPUs (AMD EPYC, Intel Xeon)."]}